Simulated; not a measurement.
{"formula": "Ag13Al5", "space_group": "Pm", "property": "electric field gradients and quadrupole couplings", "method": {"name": "r²SCAN", "program": "dft", "known_error": "In our tests on 74 crystals, 83 quadrupole couplings of various elements lay typically 10% from the measured ones, and within 25% four times in five, though small ones can be far off."}, "notes": ["The gradients are for atoms at rest. Vzz is the tensor's principal value of largest size. A coupling is the size of eQVzz/h, for the isotope's tabulated quadrupole moment Q (Stone, IAEA, INDC(NDS)-0833, 2021). A site's number counts its element's sites in the structure's order."], "caution": "Some of these results are doubtful; see the notes after them.", "values": {"sites": {"Ag1": {"Vzz_1e21_V_per_m2": -0.87, "asymmetry": 0.55}, "Ag2": {"Vzz_1e21_V_per_m2": 2.4, "asymmetry": 0.12}, "Ag3": {"Vzz_1e21_V_per_m2": 0.96, "asymmetry": 0.89}, "Ag4": {"Vzz_1e21_V_per_m2": 2.0, "asymmetry": 0.62}, "Ag5": {"Vzz_1e21_V_per_m2": null}, "Ag6": {"Vzz_1e21_V_per_m2": 1.87, "asymmetry": 0.35}, "Ag7": {"Vzz_1e21_V_per_m2": 1.85, "asymmetry": 0.12}, "Ag8": {"Vzz_1e21_V_per_m2": 1.85, "asymmetry": 0.88}, "Ag9": {"Vzz_1e21_V_per_m2": -1.98, "asymmetry": 0.2}, "Ag10": {"Vzz_1e21_V_per_m2": -2.26, "asymmetry": 0.79}, "Ag11": {"Vzz_1e21_V_per_m2": -2.12, "asymmetry": 0.26}, "Ag12": {"Vzz_1e21_V_per_m2": 2.72, "asymmetry": 0.53}, "Ag13": {"Vzz_1e21_V_per_m2": -1.94, "asymmetry": 0.42}, "Al1": {"Vzz_1e21_V_per_m2": 1.03, "asymmetry": 0.24, "Vzz_axis": "along b (towards a neighbouring Al)", "isotope": "27Al", "quadrupole_coupling_size_MHz": 3.66, "highest_NQR_line_MHz": 1.09}, "Al2": {"Vzz_1e21_V_per_m2": 1.21, "asymmetry": 0.41, "Vzz_axis": "along b (towards a neighbouring Al)", "isotope": "27Al", "quadrupole_coupling_size_MHz": 4.29, "highest_NQR_line_MHz": 1.25}, "Al3": {"Vzz_1e21_V_per_m2": 1.14, "asymmetry": 0.19, "Vzz_axis": "along b (towards a neighbouring Al)", "isotope": "27Al", "quadrupole_coupling_size_MHz": 4.04, "highest_NQR_line_MHz": 1.2}, "Al4": {"Vzz_1e21_V_per_m2": 0.85, "asymmetry": 0.22, "Vzz_axis": "along b (towards a neighbouring Al)", "isotope": "27Al", "quadrupole_coupling_size_MHz": 3.02, "highest_NQR_line_MHz": 0.897}, "Al5": {"Vzz_1e21_V_per_m2": 0.88, "asymmetry": 0.21, "Vzz_axis": "along b (towards a neighbouring Al)", "isotope": "27Al", "quadrupole_coupling_size_MHz": 3.13, "highest_NQR_line_MHz": 0.932}}}, "structure": {"cell": {"a": 7.737, "b": 2.887, "c": 13.378, "beta": 89.99}, "sites": [["Ag", "1a", 0, 0, 0], ["Ag", "1a", 0.0017, 0, 0.3017], ["Ag", "1a", 0.0512, 0, 0.6547], ["Ag", "1a", 0.3556, 0, 0.3185], ["Ag", "1a", 0.5006, 0, 0.8013], ["Ag", "1a", 0.5078, 0, 0.5058], ["Ag", "1a", 0.5587, 0, 0.1479], ["Ag", "1b", 0.1635, 0.5, 0.474], ["Ag", "1b", 0.1698, 0.5, 0.8358], ["Ag", "1b", 0.217, 0.5, 0.1453], ["Ag", "1b", 0.6695, 0.5, 0.9663], ["Ag", "1b", 0.6797, 0.5, 0.3365], ["Ag", "1b", 0.7209, 0.5, 0.6538], ["Al", "1a", 0.3533, 0, 0.9856], ["Al", "1a", 0.8513, 0, 0.8187], ["Al", "1a", 0.8537, 0, 0.4853], ["Al", "1b", 0.3514, 0.5, 0.6504], ["Al", "1b", 0.8553, 0.5, 0.1528]], "relaxed_in": "r²SCAN", "starting_structure": "a guess, made by putting other elements into another crystal's structure, and relaxing or resizing it with learned potentials"}, "ground_state": {"method": "r²SCAN", "program": "dft", "energy_above_hull_meV_per_atom": 14, "magnetic_order": "none"}, "notes_on_the_results": {"notes": ["In 10²¹ V/m², Vzz comes out as +0.94 (asymmetry 0.81) at Ag5. That isn't given as a value, since it changes much with the k-points.", "At Al1, a coarser mesh of k-points changes the gradient by 6%.", "At Al4, a coarser mesh of k-points changes the gradient by 6%.", "By Löwdin's projections, Al1's p orbital along the axis of Vzz holds 0.78 electrons, and the two across it 0.96 each on average; Al2's p orbital along the axis of Vzz holds 0.78 electrons, and the two across it 0.97 each on average; Al3's p orbital along the axis of Vzz holds 0.78 electrons, and the two across it 0.96 each on average. These counts move charge from anions to cations, so they compare only between sites with like neighbours, and to about 0.03 electron. In our tests an imbalance of under 0.2 electron followed the gradient poorly.", "At Ag1, Ag2, Ag3, Ag4, Ag6, Ag7, Ag8, Ag9, Ag10, Ag11, Ag12 and Ag13, a coarser mesh of k-points may change the gradient by up to a quarter, or by 0.04 × 10²¹ V/m² where it is small.", "Where the asymmetry is near 1, Vzz's sign and axis say little."]}, "run_times": {"this_property": ["r²SCAN single point with electric field gradients, 2 runs (18 atoms): 59 s (300 k-points) and 76 s (616 k-points) on 16 vCPUs (Intel Xeon).", "r²SCAN single point (18 atoms, 300 k-points): 50 s on 16 vCPUs (Intel Xeon).", "Together these used 49 vCPU-minutes."]}}